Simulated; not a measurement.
{"formula": "KCdInBr6", "space_group": "P-31c", "property": "electric field gradients and quadrupole couplings", "method": {"name": "r²SCAN+rVV10", "program": "dft", "known_error": "In our tests on 74 crystals, 83 quadrupole couplings of various elements lay typically 10% from the measured ones, and within 25% four times in five, though small ones can be far off."}, "notes": ["The gradients are for atoms at rest. Vzz is the tensor's principal value of largest size. A coupling is the size of eQVzz/h, for the isotope's tabulated quadrupole moment Q (Stone, IAEA, INDC(NDS)-0833, 2021).", "Spin–orbit coupling is left out, which can move the gradients at and beside In. In our tests it moved some heavy elements' by next to nothing, and Bi's in Bi₂Se₃ by over half.", "The remaining notes are on the crystal's structure and ground state.", "The gap of a halide in r²SCAN+rVV10 is typically 25 to 35% too narrow, by our tests."], "caution": "Some of these results are doubtful; see the notes after them.", "values": {"sites": {"K": {"Vzz_1e21_V_per_m2": -0.51, "asymmetry": 0.0, "isotope": "39K", "quadrupole_coupling_size_MHz": 0.748, "highest_NQR_line_MHz": 0.374}, "Cd": {"Vzz_1e21_V_per_m2": 0.46, "asymmetry": 0.0}, "In": {"Vzz_1e21_V_per_m2": -0.37, "asymmetry": 0.0, "isotope": "115In", "quadrupole_coupling_size_MHz": 6.92, "highest_NQR_line_MHz": 1.15}, "Br": {"Vzz_1e21_V_per_m2": -21.9, "asymmetry": 0.85, "Vzz_axis": "at 90° to its shortest bond (to In)", "isotope": "79Br", "quadrupole_coupling_size_MHz": 163, "highest_NQR_line_MHz": 90.9}}}, "structure": {"cell": {"a": 7.035, "c": 13.909}, "sites": [["K", "2b", 0, 0, 0], ["Cd", "2c", "1/3", "2/3", 0.25], ["In", "2d", "2/3", "1/3", 0.25], ["Br", "12i", 0.0087, 0.3729, 0.6369]], "relaxed_in": "r²SCAN+rVV10", "starting_structure": "a calculated one from the Alexandria database"}, "ground_state": {"method": "r²SCAN+rVV10", "program": "dft", "energy_above_hull_meV_per_atom": 20, "magnetic_order": "none"}, "notes_on_the_results": {"notes": ["By Löwdin's projections, Br's p orbital along the axis of Vzz holds 1.95 electrons, and the two across it 1.77 each on average. These counts move charge from anions to cations, so they compare only between sites with like neighbours, and to about 0.03 electron. In our tests an imbalance of under 0.2 electron followed the gradient poorly.", "Where the asymmetry is near 1, Vzz's sign and axis say little."]}, "run_times": {"this_property": ["r²SCAN+rVV10 single point with electric field gradients (18 atoms, 75 k-points): 14 s on 16 vCPUs (Intel Xeon).", "r²SCAN+rVV10 single point (18 atoms, 75 k-points): 8 s on 16 vCPUs (AMD EPYC).", "Together these used 5.9 vCPU-minutes."]}}